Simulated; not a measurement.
{"formula": "Cu3VSe4", "space_group": "P-43m", "property": "point defect", "of": {"defect": "F on Se's site"}, "method": {"name": "HSE06 supercell at one k-point, with the atoms held where r²SCAN left them after a search in PBEsol, and corrected for its size", "program": "VASP 6.6.1, with our DFT code for the band gap and the permittivities, and pydefect 0.10.1 for the correction", "known_error": "Twenty donors' levels were 0.13 eV from measured ones on average, but the eight deeper than 0.1 eV were 0.3 off and the worst 1.2."}, "notes": ["Charges from +1 to −1 were calculated, in a supercell of 48 atoms whose images lie 9.7 Å apart. There, at one mean-value k-point, away from Γ, VASP relaxed twelve defect structures with PBEsol, and then, with r²SCAN, the best at each charge that the defect held. A relaxation stops, often at its first step in the second functional, once it is predicted to gain under 4 meV more in the first or 8 meV in the second, and that gain is counted. One that runs out of steps may have up to 50 meV left. The size correction (after Kumagai and Oba) uses a static permittivity of 8.1.", "Each charge's spin was chosen at a k-point that splits degenerate levels, and in PBEsol unless another came close there, so a higher one may be the true one. Only the nearest neighbours are listed, so longer bonds may be left out.", "The remaining notes are on the crystal's structure and ground state.", "r²SCAN puts Cu's and Ag's filled d levels too high, so such a compound's gap is typically 0.6 to 1.1 eV too narrow, and can close."], "caution": "Some of these results are doubtful; see the notes after them.", "values": {"host_band_gap_eV": 1.73, "stable_charges": [1, 0, -1], "transition_levels": [{"charges": "+1/0", "above_valence_band_eV": 0.07, "below_conduction_band_eV": 1.66}, {"charges": "0/-1", "above_valence_band_eV": 1.02, "below_conduction_band_eV": 0.72}]}, "structure": {"cell": {"a": 5.582}, "sites": [["Cu", "3c", 0, 0.5, 0.5], ["V", "1b", 0.5, 0.5, 0.5], ["Se", "4e", 0.2573, 0.2573, 0.2573]], "relaxed_in": "r²SCAN", "starting_structure": "a calculated one from the Materials Project"}, "ground_state": {"method": "r²SCAN", "program": "our DFT code", "energy_above_hull_meV_per_atom": 0, "magnetic_order": "none"}, "notes_on_the_results": {"notes": ["VASP then ran HSE06 on three of the defect's structures and on the perfect cell, with the atoms held. Those are the states that were stable in r²SCAN or might become so, and the hybrid hasn't tested any other charge. The valence-band top is the perfect cell's highest level, moved by r²SCAN's step from its k-point to the true top, and the gap of 1.7 eV is HSE06's by our DFT code.", "As the Fermi level rises through the gap, the defect's charge goes from +1 to 0, then −1. (+1/0) lies 0.07 eV above the valence-band top and 1.66 eV below the conduction-band bottom. (0/−1) lies 1.02 eV above the valence-band top and 0.72 eV below the conduction-band bottom.", "Counting from the valence-band top, the study from r²SCAN's energies, in the same gap, has (+1/0) at 0.62 eV; (0/−1) at 1.26 eV.", "At a charge of +1, it has 1 V at 1.80 Å, where Se had 1 V at 2.35 Å and 3 Cu at 2.39 Å (of which 3 Cu are now 2.64 to 2.68 Å away), and lies 0.6 Å off the site. At a charge of 0, with one unpaired electron and 84% of the atoms' spin on one V, it has 1 V at 1.82 Å, where Se had 1 V at 2.35 Å and 3 Cu at 2.39 Å (of which 3 Cu are now 2.71 Å away), and lies 0.6 Å off the site. At a charge of −1, with two unpaired electrons and 90% of the atoms' spin on one V, it has 1 V at 1.84 Å, where Se had 1 V at 2.35 Å and 3 Cu at 2.39 Å (of which 3 Cu are now 2.71 to 2.85 Å away), and lies 0.5 Å off the site.", "The level (+1/0) lies so near the valence-band top that the charge +1 may not be stable."]}, "run_times": {"this_property": ["Our DFT code, r²SCAN single point (8 atoms, 54 k-points): 7 s on 4 vCPUs (AMD EPYC).", "Our DFT code, HSE06 single point with band energies (8 atoms, 5×5×5 k-mesh, bands at 4 k-points): 63 s on 16 vCPUs (AMD EPYC).", "Our DFT code, r²SCAN single point with band energies (8 atoms, 108 k-points, bands at 4 k-points): 13 s on 4 vCPUs (Intel Xeon).", "Our DFT code, r²SCAN DFPT Γ-point phonons, permittivity and Born charges with their ground state (8 atoms, 128 k-points, further k-points of its own for the field's response): 59 s on 4 vCPUs (AMD EPYC 9R45).", "pydefect, finite-size charge corrections, 14 runs: 2 to 4 s each on 4 vCPUs, summing to 36 s.", "Its runs, timed or not, include those on the perfect crystal, and the semilocal search for the defect's structures."]}}